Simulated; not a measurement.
{"formula": "Ni8RuRh2", "space_group": "C2/m", "property": "band gap", "method": {"name": "HSE06, without phonons or spin–orbit coupling", "program": "dft", "known_error": "In our tests HSE06 closed several narrow gaps, of up to 0.3 eV, and an optical one of 0.75 eV. A zero can also be false where the real crystal has a lower symmetry."}, "notes": ["The remaining notes are on the crystal's structure and ground state.", "The ground state leaves out spin–orbit coupling, which is strong on Ru and Rh, and can change or remove the moments, and with them the order and any gap.", "r²SCAN can give a metal moments that are too large, or that the real one lacks, and can choose the wrong order."], "values": {"band_gap_eV": 0.0}, "structure": {"cell": {"a": 8.02, "b": 3.59, "c": 9.177, "beta": 105.04}, "sites": [["Ni", "4i", 0.0905, 0, 0.6311], ["Ni", "4i", 0.272, 0, 0.9099], ["Ni", "4i", 0.3697, 0, 0.5468], ["Ni", "4i", 0.4523, 0, 0.1831], ["Ru", "2a", 0, 0, 0], ["Rh", "4i", 0.1836, 0, 0.2782]], "relaxed_in": "r²SCAN", "starting_structure": "a calculated one from the Alexandria database"}, "ground_state": {"method": "r²SCAN", "program": "dft", "energy_above_hull_meV_per_atom": 41, "band_gap_eV": 0.0, "magnetic_order": "ferromagnetic"}, "notes_on_the_results": {"notes": ["Neither spin has a gap at the Fermi level in HSE06."]}, "run_times": {"this_property": ["HSE06 single point with band energies (11 atoms, 144 k-points, bands at 13 k-points, spin-polarised): 3.2 min on 16 vCPUs (AMD EPYC).", "HSE06 single point (11 atoms, 144 k-points, spin-polarised): 94 s on 16 vCPUs (AMD EPYC).", "Together these used 76 vCPU-minutes."]}}